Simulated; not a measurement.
{"formula": "NbV6Sn6", "space_group": "P6/mmm", "property": "magnetic moments under pressure", "method": {"name": "r²SCAN, from cells of slightly less and more volume with the shape and atoms relaxed, at 0 K", "program": "dft", "known_error": "In our tests of r²SCAN on three strongly magnetic metals, the net moment's fall with pressure was within 12% of the measured one in two of them, but three times too small in YFe₂, and in 29 crystals whose d ln m/d ln V was 1 or more, another meta-GGA found no magnetic order in half, and typically differed by a factor of two in the rest."}, "notes": ["The values leave out spin–orbit coupling.", "The remaining notes are on the crystal's structure and ground state.", "r²SCAN puts grey tin, the reference for Sn, about 0.1 eV per atom too far below white tin, the metal (against the real difference in Mehl et al., arXiv:2010.07168). So a metal's formation energy can be about 0.1 eV too high for each Sn atom, as our fit to measured intermetallics also finds, with a wide scatter. That changes its energy above the hull only where elemental Sn is a competing phase.", "r²SCAN can give a metal moments that are too large, or that the real one lacks, and can choose the wrong order."], "caution": "The crystal's structure or ground state is in some doubt; see the notes after the results.", "structure": {"cell": {"a": 5.416, "c": 9.266}, "sites": [["Nb", "1a", 0, 0, 0], ["V", "6i", 0.5, 0, 0.2479], ["Sn", "2c", "1/3", "2/3", 0], ["Sn", "2d", "1/3", "2/3", 0.5], ["Sn", "2e", 0, 0, 0.3077]], "relaxed_in": "r²SCAN", "starting_structure": "a guess, made by putting other elements into another crystal's structure, and relaxing or resizing it with learned potentials"}, "values": {"log_moment_slope_with_log_volume": 4.39, "hydrostatic_bulk_modulus_GPa": 111}, "ground_state": {"method": "r²SCAN", "program": "dft", "energy_above_hull_meV_per_atom": 14, "magnetic_order": "ferrimagnetic"}, "notes_on_the_results": {"notes": ["With 2% less and more volume (steps of 0.02 in ln V), and the shape and atoms relaxed, in the same magnetic order, the pressure changes by +2.34 and −2.10 GPa, which is a bulk modulus of 111 GPa. Each 1% of volume changes a by 0.32% and c by 0.36%.", "The integral of the spin density's size, which is 0.55 μB per atom, changes by −8.60% when squeezed and by +8.98% when stretched, so d ln m/d ln V is 4.39. The net moment changes by −0.061 and +0.063 μB per formula unit.", "The remaining notes are on the crystal's structure and ground state.", "In its magnetic order, a distortion strains the crystal by up to 0.3%, which is averaged out in the structure that is given."]}, "run_times": {"this_property": ["r²SCAN relaxation in a fixed cell, 6 runs (13 atoms, 384 k-points, spin-polarised): from 58 s (2 steps) to 1.8 min (3 steps) on 16 vCPUs (Intel Xeon), summing to 8.3 min."]}}